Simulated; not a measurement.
{"formula": "SmPt3B", "space_group": "P4mm", "property": "optical response and colour of a metal", "method": {"name": "r²SCAN", "program": "our DFT code", "known_error": "In our tests on 21 metals, its reflectance near 633 nm missed the measured one by 4 percentage points in the median, but by 19 to 28 in copper, TiN and AuAl₂, and in an earlier test by 38 in VN."}, "notes": ["The spectrum is that of independent particles, without local fields or spin–orbit coupling. The free electrons' damping isn't calculated, but taken as 0.1 eV. The transitions between bands are smeared by 0.1 eV, and their lifetimes, which would smooth peaks and dips, are left out.", "A reflectance is a flat surface's at normal incidence, and the colour is that of its mirror reflection in daylight. They and ε are means over polarisations. The film is free-standing and has that mean ε, and the sunlight is AM1.5G. The sphere is far smaller than the wavelength, and a value for a range is a mean over photon energy.", "The 4f electrons of Sm are held in the core, so every transition from or to them is missing.", "The lowest plasmon is taken as the first energy at which ε₁ rises through zero with an ε₂ under 2, or under 5 if that zero is sharp. The strongest peak of energy loss can lie far higher. Over 8 eV ε₁ often grazes zero, so the plasmon can be many eV wide, and another zero could have counted. Its energy hasn't been tested against measurement.", "The remaining notes are on the crystal's structure and ground state.", "Sm is calculated as trivalent, with its 4f electrons held in the core, so their moment and levels are left out. Its PAW file is pslibrary's, regenerated with an added f projector that was set by agreement with VASP.", "The ground state's values with spin–orbit coupling are our DFT code's without it, plus the changes that VASP finds in r²SCAN, since our DFT code can't add it with our PAW files that hold 4f electrons in the core."], "values": {"unscreened_plasma_energy_of_free_electrons_eV": 3.93, "least_unscreened_plasma_energy_over_polarisations_eV": 3.82, "polarisation_of_plasmon_and_onset": "none, as they are those of the mean ε", "lowest_plasmon_eV": 14.85, "interband_onset_eV": null, "reflectance_percent": {"450 nm": 58, "550 nm": 61, "633 nm": 63, "650 nm": 62}, "permittivity_at_633_nm": {"ε1": 2.6, "ε2": 37}, "interband_ε2": {"0.5 eV": 12, "0.75 eV": 23, "1 eV": 33, "1.25 eV": 34, "1.5 eV": 35, "2 eV": 36, "3 eV": 17, "5 eV": 7.2}, "colour_CIELAB": {"L*": 82, "a*": 3, "b*": 3, "C*": 4}, "sunlight_absorbed_by_an_opaque_piece_percent": 41, "daylight_through_a_10_nm_film_percent": 15, "width_of_hyperbolic_range_eV": 0.0, "absorption_of_a_small_sphere_in_water_um2_per_um3": {"400 to 700 nm": 12, "700 to 1350 nm": 2.9}, "mean_interband_ε2_from_800_to_2500_nm": 29}, "structure": {"cell": {"a": 3.993, "c": 5.062}, "sites": [["Sm", "1a", 0, 0, 0], ["Pt", "1b", 0.5, 0.5, 0.1178], ["Pt", "2c", 0.5, 0, 0.5184], ["B", "1b", 0.5, 0.5, 0.7077]], "relaxed_in": "r²SCAN", "starting_structure": "a calculated one from the Open Quantum Materials Database"}, "ground_state": {"method": "r²SCAN", "program": "our DFT code", "energy_above_hull_meV_per_atom": 0, "magnetic_order_without_4f_moments": "none"}, "notes_on_the_results": {"notes": ["The free electrons' plasma energy is 3.93 eV (3.8 across c and 4.2 along c). The mean ε₁ first rises through zero at 0.57 eV, but with an ε₂ of 22 that is too damped to count as a plasmon. The lowest zero that is sharp, or has little loss, is the plasmon at 14.85 eV.", "Up to 8 eV, the mean ε₂ of the transitions between bands has a local peak of 36 at 1.9 eV. It is already over 1 at 0.3 eV, the lowest energy that is looked at, so no onset is given. A clear window, in which it stays under 1 just above the plasmon, is looked for only where the plasmon lies under 5 eV.", "At 633 nm, by axis, ε is 7.8 + 42i across c and −7.8 + 26i along c.", "The absorption of a small sphere of it in water has no strong, clear peak between 0.5 and 5 eV, but rises to 72 μm² per μm³ by 5 eV. The sphere's plasmon needs ε₁ near −3.5 and a small ε₂.", "From 5.50 eV to 6.55 eV, ε₁ is negative for one polarisation and positive for another, and that is the widest of several such stretches. But to count as hyperbolic it has to be larger in size than ε₂ in both, and no such range is 0.05 eV wide. Within that stretch it comes nearest at 6.10 eV, where ε is −0.85 + 5.0i across c and 0.87 + 5.2i along c."]}, "run_times": {"this_property": ["Our DFT code, r²SCAN single point with independent-particle optics (5 atoms, 720 k-points, 45 empty bands): 16 min on 4 vCPUs (AMD EPYC)."]}}